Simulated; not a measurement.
{"formula": "CdTe", "space_group": "F-43m", "property": "relaxed structure and ground state", "method": {"name": "LDA", "program": "dft", "in_general": "The crystal is relaxed with density functional theory in a plane-wave PAW code, using LDA, the local density approximation, with spin. DFT starts from a learned potential's guess (PET-MAD or PET-OMat) where that lies near the starting structure, and from the starting structure too where the guess goes far. A few collinear magnetic orders are tried wherever a moment survives, and the relaxation keeps the starting symmetry unless such an order lowers it. All this is at 0 K, for perfectly ordered crystals, without zero-point energy, spin–orbit coupling, a Hubbard U or long-range dispersion forces.", "caveats": ["Spin–orbit coupling, which is left out, may narrow this gap. In our tests on 257 tellurides, pooled over methods from PBE and r²SCAN to hybrids and G₀W₀, it took 0.2 eV off the gap in the median, and up to 0.6.", "Its PAW files were made for PBE, and in tests two programs' LDA formation energies typically differed by 0.01 eV per atom, and by 0.02 in oxides."]}, "values": {"volume_Å3_per_atom": 32.92, "density_g_per_cm3": 6.05, "formation_energy_eV_per_atom": -0.363, "band_gap_eV": 0.61, "least_direct_gap_eV": 0.61, "magnetic_order": "none"}, "structure": {"cell": {"a": 6.41}, "sites": [["Cd", "4a", 0, 0, 0], ["Te", "4c", 0.25, 0.25, 0.25]], "relaxed_in": "LDA", "starting_structure": "a measured one from the Crystallography Open Database", "before_relaxation": {"space_group": "F-43m", "cell": {"a": 6.48}, "sites": [["Cd", "4a", 0, 0, 0], ["Te", "4c", 0.25, 0.25, 0.25]]}}, "measured": ["Measured at an unlisted temperature: a = 6.480 Å (Wyckoff, Crystal Structures, volume 1, 1963; COD 9008840). The relaxed volume is 3.2% smaller."], "notes_on_the_results": {"notes": ["Relaxed CdTe: space group F-43m, 2 atoms in the primitive cell, 32.92 Å³ per atom, 6.05 g/cm³", "Neighbours: Cd has 4 Te at 2.78 Å [CdTe₄ tetrahedron]. Te has 4 Cd at 2.78 Å.", "Formation energy: −0.363 eV per atom, from hcp Cd (space group P6_3/mmc) and trigonal Te (space group P3_121).", "Magnetism: no moments survive from a start with parallel spins.", "Band gap (LDA): 0.61 eV, direct, at Γ. Spin–orbit coupling, which is left out, may narrow this gap. In our tests on 257 tellurides, pooled over methods from PBE and r²SCAN to hybrids and G₀W₀, it took 0.2 eV off the gap in the median, and up to 0.6."]}, "run_times": {"this_calculation": ["LDA single point, 3 runs (2 atoms): from 1 s (8×8×8 k-mesh) to 3 s (5×5×5 k-mesh, spin-polarised) on 4 vCPUs (Intel Xeon), summing to 6 s.", "LDA relaxation (2 atoms, 7×7×7 k-mesh, 4 steps): 4 s on 4 vCPUs (Intel Xeon).", "LDA single point with band energies, 2 runs (2 atoms, 7×7×7 k-mesh): 1 s (bands at 2 k-points) and 2 s (bands at 72 k-points) on 4 vCPUs (Intel Xeon).", "Together these used 52 vCPU-seconds."]}}